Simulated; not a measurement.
{"formula": "Mg5In6", "space_group": "C2/m", "property": "electric field gradients and quadrupole couplings", "method": {"name": "r²SCAN", "program": "dft", "known_error": "In our tests on 74 crystals, 83 quadrupole couplings of various elements lay typically 10% from the measured ones, and within 25% four times in five, though small ones can be far off."}, "notes": ["The gradients are for atoms at rest. Vzz is the tensor's principal value of largest size. A coupling is the size of eQVzz/h, for the isotope's tabulated quadrupole moment Q (Stone, IAEA, INDC(NDS)-0833, 2021). A site's number counts its element's sites in the structure's order.", "Spin–orbit coupling is left out, which can move the gradients at and beside In. In our tests it moved some heavy elements' by next to nothing, and Bi's in Bi₂Se₃ by over half."], "caution": "Some of these results are doubtful; see the notes after them.", "values": {"sites": {"Mg1": {"Vzz_1e21_V_per_m2": -0.43, "asymmetry": 0.43, "isotope": "25Mg", "quadrupole_coupling_size_MHz": 2.07, "highest_NQR_line_MHz": 0.599}, "Mg2": {"Vzz_1e21_V_per_m2": -0.69, "asymmetry": 0.27, "isotope": "25Mg", "quadrupole_coupling_size_MHz": 3.33, "highest_NQR_line_MHz": 0.986}, "Mg3": {"Vzz_1e21_V_per_m2": 0.36, "asymmetry": 0.57, "isotope": "25Mg", "quadrupole_coupling_size_MHz": 1.72, "highest_NQR_line_MHz": 0.489}, "In1": {"Vzz_1e21_V_per_m2": 5.56, "asymmetry": 0.6, "Vzz_axis": "at 46° to its shortest bond (to Mg)", "isotope": "115In", "quadrupole_coupling_size_MHz": 104, "highest_NQR_line_MHz": 16.8}, "In2": {"Vzz_1e21_V_per_m2": -6.55, "asymmetry": 0.51, "Vzz_axis": "at 29° to its shortest bond (to Mg)", "isotope": "115In", "quadrupole_coupling_size_MHz": 122, "highest_NQR_line_MHz": 20.0}}}, "structure": {"cell": {"a": 8.624, "b": 11.879, "c": 5.532, "beta": 112.22}, "sites": [["Mg", "2a", 0, 0, 0], ["Mg", "4g", 0, 0.2773, 0], ["Mg", "4h", 0, 0.1361, 0.5], ["In", "4i", 0.3065, 0, 0.8449], ["In", "8j", 0.1931, 0.3613, 0.6496]], "relaxed_in": "r²SCAN", "starting_structure": "a calculated one from the Alexandria database"}, "ground_state": {"method": "r²SCAN", "program": "dft", "energy_above_hull_meV_per_atom": 55, "magnetic_order": "none"}, "notes_on_the_results": {"notes": ["At In1, a coarser mesh of k-points changes the gradient by 6%.", "By Löwdin's projections, In1's p orbital along the axis of Vzz holds 0.68 electrons, and the two across it 0.92 each on average; In2's p orbital along the axis of Vzz holds 0.98 electrons, and the two across it 0.77 each on average. These counts move charge from anions to cations, so they compare only between sites with like neighbours, and to about 0.03 electron. In our tests such counts followed large changes of a gradient, but not always those of about 10%.", "At Mg1, Mg2 and Mg3, a coarser mesh of k-points may change the gradient by up to a quarter, or by 0.04 × 10²¹ V/m² where it is small.", "The remaining notes are on the crystal's structure and ground state.", "Another structure of this formula, one from Alexandria in space group C2/m too but with its atoms arranged differently, lies 33 meV per atom below the crystal."]}, "run_times": {"this_property": ["r²SCAN single point with electric field gradients, 2 runs (11 atoms): 13 s (360 k-points) and 21 s (768 k-points) on 16 vCPUs (Intel Xeon).", "r²SCAN single point (11 atoms, 320 k-points): 23 s on 16 vCPUs (Intel Xeon).", "Together these used 15 vCPU-minutes."]}}